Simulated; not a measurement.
{"film": "amorphous In–Sn–Zn oxide (In:Sn:Zn = 3:1:2)", "defect": "one H in an oxygen vacancy", "series": "Single H atoms in oxygen vacancies in amorphous In–Sn–Zn oxide (In:Sn:Zn = 3:1:2), from site to site", "method": "Plane-wave PAW DFT in our DFT code, at the one k-point (¼, ¼, ¼) and at the film's own fixed lattice. r²SCAN found the structures, with the middle of a smooth cutoff at 330 eV in the searches and then at 540 eV. HSE06, DD-PBE0 and HISS are single points at those structures, at 510 eV. DD-PBE0 has 1/ε∞ = 0.251 of exact exchange, by the film's calculated ε∞, and HISS is a double range-separated hybrid. An even number of electrons was relaxed without spin, and then tested for a lower magnetic state in r²SCAN, but in the hybrids only at saddles with a narrow gap. \"HSE06, relaxed\" is no single point, but has each structure converged again in HSE06. At each charge DFT relaxed starting structures about the site, and for a full shell that stayed there a learned potential proposed more. The lowest form at the site was taken, which needn't be the lowest in the cell. Where hops were searched, it then settled, step by step, into any lower minimum that it reaches with its electrons kept, either over less than 0.2 eV or, if that minimum is no hop away, by a way no higher than its lowest hop. Values are for the settled form unless they say otherwise. Only forms with the H on metal were searched, and a hydroxyl beside trapped electrons may lie lower, as one did by 1.1 eV in r²SCAN in a cell of amorphous SnO₂. Further electrons count as the defect's if a metal within 4.2 Å of the H has a good share of them, so their trap may be a new bond beside it. Some starts at −1 moved metals, an O or the H by 1 to 3 Å to make room for one, and how fast such a form arises is unknown. The learned potential followed up only the first round of those starts, and only where that gave a new or lower form. A formation energy has the Fermi level at the conduction edge, counts O from ½O₂ and H from ½H₂ at rest, and has Kumagai and Oba's correction for a charge's images. A level (q/q′) is the Fermi level at which those charges tie. Levels are counted from the same method's conduction edge in the perfect cell, with its atoms at rest, so a negative one is in the gap and a positive one in the band. That edge is at Γ, from a 2×2×2 mesh. Electrons that spread over more than a quarter of the atoms are the band's, and give no value. Atoms' shares and charges, lengths and harmonic wavenumbers are r²SCAN's. A free energy adds the ideal gas and three modes for each atom that comes or goes, and no other change in the film's vibrations or edges. To see whether the glass itself had relaxed, each full shell's form was undone, with any missing O put back in the best of up to 25 holes. A form one hop away wasn't, and may include such a gain. It's the end of one of the lowest few hops, and others may end lower. A metal counts as bonded to O and to H within 2.65 and 2.45 Å for In, 2.6 and 2.35 Å for Sn and 2.5 and 2.25 Å for Zn. A bond to O is broken or made if it passes that by 0.15 Å on both sides. Coordinates are in Å from the O, the vacant site, the H or the middle of two H.", "film's_making": "The film is modelled by 6 cubic and periodic cells of 145 atoms, with no surface and no hydrogen of their own. They're fully oxidised (In at +3, Sn at +4, Zn at +2), so no cation dopes them, and they have no carriers. A learned potential cooled each from a melt, at 30 K/ps from 1,900 to 700 K, at no pressure. Its cations began mixed at random, and cells so small can't show whether they would separate. r²SCAN relaxed the cells to zero pressure, though a cube keeps a shear stress, mostly of 1 to 2 GPa, and aged them: it put a vacancy (neutral, and +2) or a proton at each O, or a hydride beside each metal atom, relaxed, undid that and relaxed again, and kept forms that were over 0.04 eV lower with no O–O or metal–metal bond. A wider search can still find lower ones. A sputtered or ALD film isn't made so, and its structure may differ.", "known_errors": "A random sample of defects was repeated, across some tens of amorphous oxides of In or Sn with various other cations. At the same structures, 34 r²SCAN levels differed in VASP by 0.03 eV, and 70 formation energies by 0.05 (root mean squares; 2 and 4% of the gap). From each method's conduction edge, 136 levels lay on average 0.53 eV higher in r²SCAN than in the RPA with G₀W₀'s edge, and 0.38 higher in HSE06 (20 and 14% of G₀W₀'s gap). DD-PBE0's and HISS's differed from the RPA's by 2 and 4% of it (root mean squares), though their gaps are 19 and 23% wider. None of those was a one-electron level, or that of a hydroxyl's own search. The following tests are of the same methods in amorphous In–Ga–Zn oxides, and not in this film. At 34 sites r²SCAN's search was repeated with twice the effort and another seed. Of their 60 forms, 49 kept their energy within 0.05 eV. Seven came out lower, by up to 0.4 eV (about 30% of r²SCAN's gap), and four higher, by up to 0.75. Forms in five compositions were relaxed again in cells eight times as large, in r²SCAN at the lower cutoff and with no new search. Some bare vacancies then gave their electrons to the band, and fell by 0.4 to 1.5 eV (30% of r²SCAN's gap or more), so the small cell can hold forms that a film wouldn't. They were all three neutral ones whose filled level lay within 0.3 eV of the conduction edge, three of 13 from there to 0.7, and seven of nine at +1 within 0.6, but none of 13 deeper forms. With electrons kept at the defect, 39 levels moved by 0.05 eV (root mean square; 4% of that gap), and 81 formation energies by 0.06, but 20 others, in which more than five atoms move over 0.5 Å, by 0.18 (15%). Those tests were made before starts that rearrange the film were added at −1. With about twice the starts, that form's energy then stayed within 0.05 eV at 11 of 16 sites, fell at two, by up to 0.7 eV (about half of r²SCAN's gap), and rose at three, by up to 0.5. In cells eight times as large, 20 forms with two electrons trapped beside one H were relaxed again too. Five of the nine whose filled level lay over r²SCAN's conduction edge or within 0.3 eV of it gave them to the band, but none of 11 deeper ones. With their electrons kept, their levels moved by 0.05 eV (root mean square; 3% of r²SCAN's gap).", "lab_check": "Nothing that this method gives for defects in this film has been checked against measurements. Against six measured amorphous oxides with Sn or Mg, HSE06's gaps were on average 31% too narrow, and HISS's and DD-PBE0's 12 and 15% off (root mean squares). What follows is of the same method in oxides of In, Ga and Zn alone. We found no measured thermodynamic level or formation energy of this defect in an amorphous film, so those and their trends with composition are unchecked. In crystalline ZnO, r²SCAN makes H on an O site a shallow donor, as is observed. Five of hydrogen's harmonic wavenumbers in crystalline ZnO and In₂O₃ were 5.3% from measured ones in r²SCAN (root mean square, with the stretches' anharmonicity taken out), which just misses our bar of 5%. This defect's two were 8% low and 5% high. HSE06's gap of amorphous InGaZnO₄ is 21% under measured ones, and DD-PBE0's and HISS's are 8 to 9% over.", "cell": {"atoms": "In30 Sn10 Zn20 O85", "side_Å": 12.31, "film's_density_g/cm³": 6.55}, "site": "cell 6, site 136 (In3Zn), an O that was chosen at random, apart from its cell's others", "that_O_in_the_perfect_film": {"its_metals_(and_how_many_O_each_has)": "Zn at 2.00 Å (5 O), In at 2.15 Å (6 O), In at 2.16 Å (7 O), In at 2.24 Å (6 O)", "Bader_charge_e": -1.27, "electron's_potential_energy_over_the_mean_at_O_eV": 0.11, "atoms_within_3.5_Å_xyz": "O 0.00 0.00 0.00; Zn -0.28 -1.43 1.37; In 0.32 2.10 0.28; In 1.50 -0.59 -1.43; In -2.00 0.06 -1.02; O -1.99 -1.87 -0.01; O -0.41 -0.23 -2.69; O 1.31 2.00 -1.69; O -1.54 2.10 -1.37; O -1.13 1.97 1.87; O 0.74 -0.30 2.83; O 2.45 -1.94 0.04; O 3.06 0.58 -0.25; O -1.95 -1.01 2.62"}, "cell's_gap_eV": {"r²SCAN": 0.92, "HSE06": 1.98, "DD-PBE0": 2.68, "HISS": 2.88, "HSE06, relaxed": 2.06}, "calculated_static_permittivity_in_the_correction": 14.7, "charges": [{"charge": "+1", "starting_structures": "26", "hydrogen_is": "H on metal", "hydrogen": [{"nearest_O_Å": 2.621, "its_metals": "In at 1.96 Å (5 O), In at 2.12 Å (6 O)", "Bader_charge_e": -0.48}], "from_the_chosen_site_Å": 0.25, "film's_change": {"furthest_move": "Zn by 0.44 Å", "bonds_made": "1 Zn–O"}, "atoms_within_3.5_Å_xyz": "H 0.00 0.00 0.00; In 0.14 1.94 0.28; In 1.35 -0.78 -1.43; In -2.30 -0.09 -1.06; Zn -0.50 -1.86 1.76; O -0.60 -0.43 -2.52; O 1.13 1.81 -1.69; O -2.02 -1.91 0.06; O 0.50 -0.44 2.72; O -1.72 1.89 -1.34; O 2.86 0.38 -0.25; O -1.33 1.78 1.85; O 2.19 -2.11 0.08; O 1.90 2.20 1.58", "H's_wavenumbers_cm⁻¹": [1068, 886, 708], "formation_energy_eV": {"r²SCAN": 2.96, "HSE06": 2.95, "DD-PBE0": 3.27, "HISS": 3.65, "HSE06, relaxed": 3.0}, "of_which_the_images'_correction_in_r²SCAN_eV": 0.1, "a_lower_form_one_hop_away": {"hop": "from H on metal to a hydroxyl", "barrier_in_r²SCAN_eV": 1.17, "formation_energy_eV": {"r²SCAN": 2.72, "HSE06": 2.78, "DD-PBE0": 3.14, "HISS": 3.92, "HSE06, relaxed": 2.8}}, "to_add_for_a_free_energy_eV": {"for its H, against 0.05 bar of H₂": {"100 °C": 0.28, "250 °C": 0.4}, "note": "Those two gases can't be in equilibrium together. In H₂, water sets a far lower potential for O, which wasn't calculated."}}, {"charge": "0", "starting_structures": "6, of which 6 gave electrons to the conduction band", "no_form": "r²SCAN found none here, and the hybrids weren't tried."}, {"charge": "−1", "starting_structures": "86, of which 63 gave electrons to the conduction band and 5 trapped their charge elsewhere in the film", "hydrogen_is": "H on metal", "hydrogen": [{"nearest_O_Å": 2.687, "its_metals": "In at 1.85 Å (4 O), In at 2.06 Å (5 O)", "Bader_charge_e": -0.46}], "trapped_electrons": {"of_the_highest_filled_level": "Sn with 4 O has 28% (and gains 0.91 e)"}, "from_the_chosen_site_Å": 0.42, "film's_change": {"furthest_move": "Sn by 1.48 Å", "move_over_0.5_Å": "1 Sn, 8 O, 2 Zn and 2 In", "bonds_broken": "1 In–O, 1 Sn–O and 3 Zn–O", "bonds_made": "4 In–O and 3 Zn–O"}, "atoms_within_3.5_Å_xyz": "H 0.00 0.00 0.00; In 0.61 1.74 0.24; In -1.70 -0.29 -1.12; O -1.35 1.73 -1.56; Zn -0.06 -2.29 1.43; O -0.02 -0.63 -2.62; O -1.62 -2.20 -0.07; O -0.81 1.85 1.85; In 1.88 -1.17 -1.69; O 1.61 1.60 -1.67; O 1.41 -2.45 0.01; O 1.12 -0.33 2.64; O -1.48 -1.24 2.47; O 3.19 -0.39 -0.21; O -3.22 0.15 0.34; Sn -0.70 0.45 3.32", "H's_wavenumbers_cm⁻¹": [1387, 906, 724], "trapped_electrons'_Kohn–Sham_level_eV": {"r²SCAN": 0.22, "HSE06": -0.23, "DD-PBE0": -0.87, "HISS": -0.63, "HSE06, relaxed": -0.64}, "formation_energy_eV": {"r²SCAN": 4.65, "HSE06": 4.33, "DD-PBE0": 4.05, "HISS": 4.42, "HSE06, relaxed": 4.25}, "of_which_the_images'_correction_in_r²SCAN_eV": 0.02, "to_add_for_a_free_energy_eV": {"note": "Those two gases can't be in equilibrium together. In H₂, water sets a far lower potential for O, which wasn't calculated."}}], "level_(+1/−1)_from_the_conduction_edge_eV": {"r²SCAN": 0.85, "HSE06": 0.69, "DD-PBE0": 0.39, "HISS": 0.39, "HSE06, relaxed": 0.63}, "that_level_with_the_lower_forms_one_hop_away_eV": {"r²SCAN": 0.97, "HSE06": 0.78, "DD-PBE0": 0.45, "HISS": 0.25, "HSE06, relaxed": 0.73}, "stable_charge_at_the_conduction_edge,_before_any_hop": {"r²SCAN": "+1", "HSE06": "+1", "DD-PBE0": "+1", "HISS": "+1", "HSE06, relaxed": "+1"}, "those_methods_agree_on_it": true, "formation_energy_of_this_site's_vacancy_with_no_H,_before_any_settling_elsewhere,_by_charge_eV": {"+2": {"r²SCAN": 2.98, "HSE06": 3.12, "DD-PBE0": 3.76, "HISS": 4.27, "HSE06, relaxed": 3.2}, "0": {"r²SCAN": 3.7, "HSE06": 3.57, "DD-PBE0": 3.62, "HISS": 4.28, "HSE06, relaxed": 3.57}}, "energy_of_filling_it_from_H₂,_for_each_H,_with_electrons_at_the_conduction_edge_eV": {"from charge 0 to +1": {"r²SCAN": -0.74, "HSE06": -0.62, "DD-PBE0": -0.35, "HISS": -0.63, "HSE06, relaxed": -0.57}, "from charge +2 to +1": {"r²SCAN": -0.02, "HSE06": -0.17, "DD-PBE0": -0.49, "HISS": -0.62, "HSE06, relaxed": -0.2}}, "notes": ["At charge −1, in r²SCAN and HSE06, the highest filled level lies over the conduction edge or within 0.3 eV of it, so in a larger cell the band may take its electrons."], "note_on_the_runs": "A run of rough relaxations has up to four, with the time of all and the steps of the longest.", "run_times": ["rough r²SCAN relaxations of a search, in our DFT code, 46 runs (145 atoms): 54 to 1,537 s each on 4 vCPUs (AMD EPYC, Intel Xeon).", "relaxations with a learned potential, and not DFT, 2 runs (145 atoms): 6 to 8 s each on one shared H100.", "r²SCAN relaxation and single point, in our DFT code, 3 runs (145 atoms): 118 to 460 s each on 8 vCPUs (AMD EPYC, Intel Xeon).", "single points in HSE06, DD-PBE0, HISS, with the search for lower states, in our DFT code, 3 runs (145 atoms): 41 to 44 s each on one H100.", "HSE06 relaxation and single point, in our DFT code, 3 runs (145 atoms): 25 to 28 s each on one H100.", "r²SCAN force constants by finite differences, in our DFT code, 3 runs (145 atoms): 298 to 652 s each on 8 vCPUs (Intel Xeon).", "the molecule O₂ in each method, in our DFT code (2 atoms): 559 s on 8 vCPUs (Intel Xeon).", "the molecule H₂ in each method, in our DFT code (2 atoms): 128 s on 8 vCPUs (AMD EPYC).", "single points in r²SCAN, HSE06, DD-PBE0, HISS, with the search for lower states, in our DFT code (145 atoms): 105 s on one H100.", "single points in HSE06, with the search for lower states, in our DFT code (145 atoms): 34 s on one H100."]}